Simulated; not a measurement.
{"formula": "ScMgZn10", "space_group": "Pmmm", "property": "electric field gradients and quadrupole couplings", "method": {"name": "r²SCAN", "program": "dft", "known_error": "In our tests on 74 crystals, 83 quadrupole couplings of various elements lay typically 10% from the measured ones, and within 25% four times in five, though small ones can be far off."}, "notes": ["The gradients are for atoms at rest. Vzz is the tensor's principal value of largest size. A coupling is the size of eQVzz/h, for the isotope's tabulated quadrupole moment Q (Stone, IAEA, INDC(NDS)-0833, 2021). A site's number counts its element's sites in the structure's order."], "caution": "Some of these results are doubtful; see the notes after them.", "structure": {"cell": {"a": 4.173, "b": 5.079, "c": 8.906}, "sites": [["Sc", "1a", 0, 0, 0], ["Mg", "1g", 0, 0.5, 0.5], ["Zn", "1d", 0.5, 0, 0.5], ["Zn", "1f", 0.5, 0.5, 0], ["Zn", "2q", 0, 0, 0.3373], ["Zn", "2r", 0, 0.5, 0.1736], ["Zn", "4v", 0.5, 0.2433, 0.2409]], "relaxed_in": "r²SCAN", "starting_structure": "a calculated one from the Alexandria database"}, "values": {"sites": {"Sc": {"Vzz_1e21_V_per_m2": 1.34, "asymmetry": 0.31, "Vzz_axis": "along a", "isotope": "45Sc", "quadrupole_coupling_size_MHz": 7.11, "highest_NQR_line_MHz": 1.51}, "Mg": {"Vzz_1e21_V_per_m2": 1.05, "asymmetry": 0.11, "isotope": "25Mg", "quadrupole_coupling_size_MHz": 5.04, "highest_NQR_line_MHz": 1.51}, "Zn1": {"Vzz_1e21_V_per_m2": 5.48, "asymmetry": 0.08, "isotope": "67Zn", "quadrupole_coupling_size_MHz": 16.2, "highest_NQR_line_MHz": 4.84}, "Zn2": {"Vzz_1e21_V_per_m2": -1.32, "asymmetry": 0.52, "isotope": "67Zn", "quadrupole_coupling_size_MHz": 3.9, "highest_NQR_line_MHz": 1.12}, "Zn3": {"Vzz_1e21_V_per_m2": 2.77, "asymmetry": 1.0, "isotope": "67Zn", "quadrupole_coupling_size_MHz": 8.17, "highest_NQR_line_MHz": 2.16}, "Zn4": {"Vzz_1e21_V_per_m2": 2.95, "asymmetry": 0.84, "isotope": "67Zn", "quadrupole_coupling_size_MHz": 8.71, "highest_NQR_line_MHz": 2.36}, "Zn5": {"Vzz_1e21_V_per_m2": 1.27, "asymmetry": 0.27, "isotope": "67Zn", "quadrupole_coupling_size_MHz": 3.75, "highest_NQR_line_MHz": 1.11}}}, "ground_state": {"method": "r²SCAN", "program": "dft", "energy_above_hull_meV_per_atom": 49, "magnetic_order": "none"}, "notes_on_the_results": {"notes": ["At Sc, a coarser mesh of k-points changes the gradient by 6%.", "At Mg, Zn1, Zn2, Zn3, Zn4 and Zn5, a coarser mesh of k-points may change the gradient by up to a quarter, or by 0.04 × 10²¹ V/m² where it is small.", "Where the asymmetry is near 1, Vzz's sign and axis say little."]}, "run_times": {"this_property": ["r²SCAN single point with electric field gradients (12 atoms, 990 k-points): 20 s on 16 vCPUs (AMD EPYC).", "r²SCAN single point with electric field gradients (12 atoms, 448 k-points): 38 s on 4 vCPUs (AMD EPYC).", "Together these used 7.9 vCPU-minutes."]}}